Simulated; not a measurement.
{"material": "amorphous SiO₂/largely crystalline HfO₂ with an oxide layer of 50% La and 50% Sm", "family": "dipole layers between amorphous silica and largely crystalline hafnia", "design": {"dopant": "La", "codopant": "Sm", "share": 50}, "added_cations_1e14_per_cm2": {"La": 3.63, "Sm": 3.63}, "method": "Learned potentials made this structure. NEP89 quenched the two films, and PET-MAD relaxed them, and then, with every mass set to 25 u, melted the middle of the stack at 5000 K, held it at 3200 K for 4.5 ps, cooled it to 1400 K in 9 ps and then to 100 K, and relaxed it. r²SCAN in our DFT code at 500 eV (PAW, Γ point, dipole correction) then relaxed it for up to 12 steps, towards 0.12 eV/Å. Atoms tagged 0 stayed where the potentials put them, and those tagged 2 moved as one body. The undoped stacks' and crystalline oxides' values were calculated beforehand in our DFT code, with the same PAW files. A threshold shift is the vacuum step of a blank, which is the same stack with a layer of HfO₂, less this stack's. The learned potential is poor for open 4f shells, so it melted Y in place of Sm, and only the DFT relaxation tells the two apart. There Sm is trivalent, with its 4f electrons held in the core, so their levels are left out of the gap.", "check_against_measurements": "This method missed its check: for six elements, differences between mean shifts were 0.32 V off, where 0.25 was allowed and predicting no change gives 0.44. That supports a large change's direction, and not its size. The other quantities are unchecked. No measured shift was compared for Sm.", "limits": "There is no silicon channel, gate metal or fixed charge, and the layer was put at the interface by hand. The potentials have no explicit long-range electrostatics. PET-MAD's energies favour large dipoles more than r²SCAN's do, so it probably exaggerates differences between layers. The slab's free faces can set its gap. The melt's height is fixed by an assumed volume for each oxide, which the added thickness mostly repeats.", "note": "This is one small glass. Its step scatters from glass to glass by 0.6 to 1.2 V, depending on the layer, so only the mean of many is a prediction. A state's shares are as our DFT code divides it among the atoms, and another division would give other shares.", "caution": "Some of these results are doubtful; see the notes after them.", "zero_of_the_shifts": "The blank only adds HfO₂ to HfO₂, which should shift nothing, yet its vacuum step lies 0.26 ± 0.05 V from that of the stack with no layer, for an unknown cause. So the zero of these shifts is unsure by about that much, and those from the blank were mostly more negative than the measured ones.", "threshold_shift_of_all_cells_V": {"mean": -0.546, "standard_error": 0.072, "cells": 128, "mean_from_the_stack_with_no_layer": -0.282}, "r2SCAN": {"vacuum_step_hafnia_less_silica_eV": -0.489, "slab_gap_eV": 3.603, "highest_filled_state_shares": {"Si": 0.0, "O": 0.94, "Hf": 0.06, "La": 0.0, "Sm": 0.0}, "lowest_empty_state_shares": {"Si": 0.0, "O": 0.44, "Hf": 0.53, "La": 0.02, "Sm": 0.01}, "threshold_shift_V": -0.671, "largest_force_left_eV_per_angstrom": 0.219, "dopants": {"La": {"effective_coordination_number": 5.04, "oxygen_bond_angstrom": 2.424, "share_of_its_oxygens_on_Si": 0.5, "share_of_its_oxygens_on_Hf": 0.44}, "Sm": {"effective_coordination_number": 5.92, "oxygen_bond_angstrom": 2.316, "share_of_its_oxygens_on_Si": 0.29, "share_of_its_oxygens_on_Hf": 0.67}}, "Si_O_Si_bridges": 44, "oxygens_on_one_Si": 8, "O_O_bonds": 0}, "structure_from_the_learned_potentials": {"cell_angstrom": [10.5, 10.5, 30.0], "elements": "Si Si O O Si O Si O Si Si O O O O O O Si O O Si O O Si O O O O O Si O O O O Si O O Si Si O O Si O Si Si O O Si Si O O O O O O Si O O O O O O O Si O O Si O Si Si O O Si O O O O O O Hf O Hf O O O Hf O O O O O O O Hf O O Hf O O O Hf O Hf Hf Hf Hf O Hf O Hf Hf O Hf O O O O O Hf O O Hf Hf O O Hf Hf O O O O O O O O O Hf Hf O O O Hf O Hf Hf La O O La O O O O Sm O O O Sm La Sm O Sm O La O", "tags": "01010000111000011101111001001111111001100001110001010110001110011110111022211112211121111122122211112122122121122121211221212111121112221121111211111111111111111111", "positions_angstrom": [[4.026, 0.804, 6.314], [8.178, 6.547, 11.782], [7.85, 9.579, 5.468], [7.604, 6.616, 10.272], [6.425, 9.243, 6.226], [7.815, 1.216, 8.682], [9.622, 6.257, 6.143], [5.628, 2.714, 8.962], [4.595, 8.168, 10.621], [2.549, 2.667, 10.809], [1.524, 6.425, 12.238], [0.784, 2.546, 5.623], [5.471, 4.987, 5.675], [0.204, 5.222, 5.443], [9.85, 6.064, 7.762], [5.355, 7.689, 9.294], [7.017, 2.243, 9.662], [2.199, 10.119, 9.916], [6.724, 6.075, 7.735], [6.353, 6.404, 9.259], [10.336, 4.32, 9.835], [3.502, 3.888, 10.358], [9.164, 3.912, 10.837], [9.876, 7.841, 5.796], [8.093, 5.905, 5.634], [2.345, 10.045, 12.61], [2.8, 4.302, 5.563], [1.184, 4.244, 7.636], [6.119, 7.703, 13.269], [6.859, 1.588, 11.16], [1.533, 6.174, 9.424], [1.968, 2.054, 9.403], [8.047, 0.927, 13.593], [4.67, 4.014, 9.259], [5.564, 5.171, 9.908], [3.598, 0.368, 7.848], [8.024, 10.09, 8.592], [1.577, 7.088, 10.766], [7.212, 6.454, 13.144], [4.524, 2.376, 6.158], [1.084, 0.961, 5.926], [5.212, 10.276, 5.842], [9.383, 9.387, 6.038], [9.646, 9.027, 11.048], [9.001, 5.149, 11.912], [1.59, 3.058, 12.057], [1.238, 4.073, 6.024], [2.177, 0.593, 8.636], [4.113, 4.438, 7.815], [3.529, 1.493, 11.367], [6.049, 7.687, 5.827], [5.413, 7.53, 11.847], [2.629, 0.649, 5.446], [8.43, 9.415, 10.003], [7.681, 2.097, 12.475], [6.734, 9.429, 7.828], [9.28, 9.691, 7.643], [1.032, 0.646, 7.514], [7.892, 3.604, 9.879], [9.193, 2.581, 11.831], [3.074, 7.702, 10.715], [10.432, 10.447, 5.345], [4.257, 4.004, 6.258], [10.077, 10.357, 11.799], [9.005, 7.887, 12.042], [3.122, 10.436, 11.251], [0.418, 8.193, 10.463], [0.467, 5.274, 8.656], [8.01, 9.961, 14.399], [7.009, 9.04, 13.491], [7.2, 10.074, 15.832], [6.55, 6.152, 6.141], [5.391, 9.778, 23.843], [7.857, 8.358, 22.5], [2.841, 9.901, 23.956], [1.694, 1.187, 18.174], [1.362, 2.895, 20.194], [0.12, 1.215, 21.929], [2.631, 3.054, 18.397], [10.364, 9.929, 23.999], [9.693, 1.354, 23.646], [3.916, 8.133, 17.831], [9.212, 8.713, 17.979], [8.711, 6.56, 16.288], [9.46, 4.692, 23.513], [6.488, 1.295, 18.18], [1.732, 9.436, 15.782], [6.603, 3.553, 15.992], [5.234, 8.448, 21.713], [0.115, 4.79, 21.841], [2.952, 6.559, 23.884], [7.881, 4.506, 22.329], [5.272, 1.356, 19.922], [0.456, 3.018, 23.793], [8.326, 6.384, 23.974], [6.612, 9.963, 22.273], [4.118, 10.22, 19.307], [3.977, 2.669, 16.879], [5.326, 4.87, 21.924], [4.923, 4.665, 16.396], [5.42, 1.302, 22.037], [5.101, 8.338, 19.671], [4.096, 8.241, 23.395], [1.786, 3.014, 22.267], [7.799, 6.325, 18.05], [2.608, 8.268, 21.98], [1.497, 9.964, 22.35], [9.215, 10.046, 20.129], [4.148, 1.054, 23.647], [0.109, 1.216, 19.748], [9.267, 6.572, 19.53], [9.518, 8.033, 23.551], [0.266, 6.444, 23.855], [8.998, 4.53, 18.068], [2.686, 4.806, 22.04], [9.112, 1.276, 18.225], [5.673, 1.745, 24.655], [5.232, 4.886, 19.905], [6.559, 4.669, 18.41], [8.543, 2.964, 24.355], [6.822, 6.333, 22.457], [10.364, 4.764, 19.688], [7.931, 0.874, 22.925], [4.016, 2.942, 19.852], [4.215, 4.942, 23.549], [7.855, 2.965, 18.725], [6.575, 2.934, 20.265], [3.919, 4.862, 18.153], [1.296, 4.594, 18.236], [3.372, 3.018, 23.718], [6.661, 8.355, 18.316], [6.593, 6.504, 20.336], [1.217, 9.98, 20.274], [5.444, 6.77, 23.831], [2.626, 1.15, 22.126], [1.579, 6.468, 22.286], [7.931, 10.125, 18.6], [4.067, 6.625, 19.992], [5.904, 4.297, 24.335], [6.565, 10.138, 20.24], [2.683, 9.884, 17.554], [1.18, 6.545, 20.196], [10.427, 8.342, 19.699], [6.733, 2.811, 23.415], [2.556, 8.163, 14.011], [1.246, 8.332, 18.105], [4.947, 7.725, 14.357], [5.635, 1.492, 15.832], [4.233, 10.237, 16.303], [4.565, 9.744, 10.937], [0.062, 8.192, 21.91], [6.031, 6.329, 16.558], [5.576, 8.441, 16.366], [1.096, 6.704, 14.982], [10.429, 3.512, 14.405], [3.562, 4.873, 14.985], [1.624, 4.818, 13.861], [0.366, 1.262, 13.268], [10.348, 8.136, 16.143], [9.538, 9.582, 14.639], [2.509, 6.513, 18.477], [7.071, 3.289, 13.298], [8.398, 4.606, 14.816], [9.346, 2.976, 20.081]]}, "structure_after_r2SCAN": {"cell_angstrom": [10.5, 10.5, 30.0], "elements": "Si Si O O Si O Si O Si Si O O O O O O Si O O Si O O Si O O O O O Si O O O O Si O O Si Si O O Si O Si Si O O Si Si O O O O O O Si O O O O O O O Si O O Si O Si Si O O Si O O O O O O Hf O Hf O O O Hf O O O O O O O Hf O O Hf O O O Hf O Hf Hf Hf Hf O Hf O Hf Hf O Hf O O O O O Hf O O Hf Hf O O Hf Hf O O O O O O O O O Hf Hf O O O Hf O Hf Hf La O O La O O O O Sm O O O Sm La Sm O Sm O La O", "tags": "01010000111000011101111001001111111001100001110001010110001110011110111022211112211121111122122211112122122121122121211221212111121112221121111211111111111111111111", "positions_angstrom": [[4.026, 0.804, 6.314], [8.151, 6.48, 11.703], [7.85, 9.579, 5.468], [7.625, 6.61, 10.175], [6.425, 9.243, 6.226], [7.815, 1.216, 8.682], [9.622, 6.257, 6.143], [5.628, 2.714, 8.962], [4.541, 8.175, 10.475], [2.55, 2.658, 10.786], [1.404, 6.445, 12.224], [0.784, 2.546, 5.623], [5.471, 4.987, 5.675], [0.204, 5.222, 5.443], [9.85, 6.064, 7.762], [5.213, 7.621, 9.128], [7.02, 2.263, 9.624], [2.172, 10.109, 9.901], [6.724, 6.075, 7.735], [6.313, 6.404, 9.238], [10.372, 4.287, 9.833], [3.478, 3.901, 10.342], [9.183, 3.85, 10.821], [9.876, 7.841, 5.796], [8.093, 5.905, 5.634], [2.422, 10.106, 12.558], [2.8, 4.302, 5.563], [1.184, 4.244, 7.636], [5.946, 7.426, 13.072], [6.753, 1.635, 11.096], [1.538, 6.188, 9.408], [1.979, 2.053, 9.377], [7.523, 0.782, 13.419], [4.667, 4.009, 9.261], [5.563, 5.162, 9.919], [3.598, 0.368, 7.848], [8.024, 10.09, 8.592], [1.524, 7.096, 10.749], [7.098, 6.277, 12.964], [4.524, 2.376, 6.158], [1.084, 0.961, 5.926], [5.212, 10.276, 5.842], [9.383, 9.387, 6.038], [9.591, 9.002, 11.065], [9.036, 5.125, 11.85], [1.569, 2.97, 12.02], [1.238, 4.073, 6.024], [2.177, 0.593, 8.636], [4.113, 4.438, 7.815], [3.596, 1.512, 11.293], [6.049, 7.687, 5.827], [5.545, 7.577, 11.56], [2.629, 0.649, 5.446], [8.401, 9.426, 10.014], [7.568, 2.09, 12.418], [6.734, 9.429, 7.828], [9.28, 9.691, 7.643], [1.032, 0.646, 7.514], [7.928, 3.598, 9.826], [9.106, 2.528, 11.834], [3.037, 7.712, 10.799], [10.432, 10.447, 5.345], [4.257, 4.004, 6.258], [10.075, 10.286, 11.85], [8.919, 7.853, 12.049], [3.158, 10.468, 11.177], [0.35, 8.175, 10.438], [0.467, 5.274, 8.656], [7.675, 9.919, 14.291], [6.667, 8.769, 13.677], [6.957, 10.089, 15.757], [6.55, 6.152, 6.141], [4.923, 9.681, 23.37], [7.389, 8.261, 22.027], [2.373, 9.804, 23.483], [1.245, 1.092, 17.727], [0.926, 2.809, 19.732], [-0.358, 1.149, 21.452], [2.21, 2.92, 18.009], [9.896, 9.832, 23.526], [9.225, 1.258, 23.173], [3.533, 8.086, 17.254], [8.765, 8.478, 17.618], [8.411, 6.489, 15.891], [8.992, 4.595, 23.04], [6.044, 1.101, 17.74], [1.286, 9.671, 15.248], [6.525, 3.181, 16.052], [4.72, 8.387, 21.229], [-0.342, 4.699, 21.352], [2.484, 6.462, 23.41], [7.413, 4.41, 21.856], [4.843, 1.291, 19.445], [-0.012, 2.921, 23.319], [7.858, 6.287, 23.501], [6.144, 9.866, 21.8], [3.663, 10.15, 18.757], [3.687, 2.297, 16.705], [4.872, 4.753, 21.456], [4.835, 4.413, 16.181], [4.953, 1.205, 21.564], [4.633, 8.26, 19.195], [3.628, 8.144, 22.921], [1.318, 2.917, 21.794], [7.443, 6.284, 17.696], [2.141, 8.171, 21.507], [1.029, 9.867, 21.876], [8.785, 9.97, 19.647], [3.68, 0.958, 23.174], [-0.367, 1.122, 19.257], [8.827, 6.405, 19.182], [9.05, 7.936, 23.078], [-0.202, 6.347, 23.382], [8.559, 4.444, 17.513], [2.218, 4.709, 21.566], [8.687, 1.142, 17.704], [5.206, 1.648, 24.182], [4.684, 4.877, 19.48], [6.125, 4.644, 18.113], [8.075, 2.867, 23.882], [6.354, 6.236, 21.983], [9.95, 4.626, 19.203], [7.464, 0.777, 22.452], [3.586, 2.904, 19.496], [3.747, 4.845, 23.075], [7.365, 2.822, 18.141], [6.224, 2.703, 19.764], [3.495, 4.696, 17.65], [0.836, 4.402, 17.707], [2.904, 2.922, 23.244], [6.249, 8.2, 17.912], [6.08, 6.484, 19.917], [0.764, 9.893, 19.846], [4.976, 6.674, 23.357], [2.158, 1.053, 21.652], [1.111, 6.371, 21.812], [7.478, 10.018, 18.13], [3.566, 6.559, 19.408], [5.436, 4.2, 23.861], [6.089, 10.012, 19.766], [2.349, 9.89, 17.066], [0.768, 6.461, 19.63], [10.044, 8.255, 19.273], [6.265, 2.714, 22.942], [2.417, 8.155, 13.832], [0.883, 8.462, 17.653], [4.613, 7.283, 13.931], [5.203, 1.368, 15.318], [3.841, 10.033, 15.577], [4.562, 9.75, 10.782], [-0.404, 8.065, 21.433], [5.803, 6.119, 16.104], [5.328, 8.317, 15.878], [1.25, 6.586, 15.193], [10.462, 3.261, 14.434], [3.638, 4.253, 14.64], [1.631, 4.614, 13.741], [0.41, 0.98, 13.522], [10.028, 8.076, 15.781], [9.221, 9.642, 14.413], [2.008, 6.412, 17.684], [7.02, 3.267, 13.311], [8.412, 4.34, 14.921], [8.926, 2.877, 19.496]]}, "notes_on_the_results": {"known_limit": "Where our DFT code holds a lanthanide's 4f shell in the core, it uses pslibrary's PAW files with an added f projector. That projector was set by agreement with VASP, so a repeat in VASP isn't wholly independent. "}, "run_times": ["melt and quench of 2 cells with the learned potential PET-MAD, 64 runs (164 atoms): 2,513 to 6,662 s each on 4 vCPUs (AMD EPYC, Intel Xeon).", "r²SCAN relaxation in our DFT code, 128 runs (164 atoms): 166 to 1,082 s each on 16 vCPUs (AMD EPYC, Intel Xeon).", "HSE06 single point in our DFT code, 4 runs (164 atoms): 564 to 1,004 s each on 16 vCPUs (AMD EPYC, Intel Xeon)."]}